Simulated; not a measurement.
{"formula": "ScHfAu", "space_group": "C2/m", "property": "optical response and colour of a metal", "method": {"name": "r²SCAN", "program": "dft", "known_error": "In our tests on 21 metals, its reflectance near 633 nm missed the measured one by 4 percentage points in the median, but by 19 to 28 in copper, TiN and AuAl₂, and in an earlier test by 38 in VN."}, "notes": ["The spectrum is that of independent particles, without local fields or spin–orbit coupling. The free electrons' damping isn't calculated, but taken as 0.1 eV. The transitions between bands are smeared by 0.1 eV, and their lifetimes, which would smooth peaks and dips, are left out.", "A reflectance is a flat surface's at normal incidence, and the colour is that of its mirror reflection in daylight. They and ε are means over polarisations. The film is free-standing and has that mean ε, and the sunlight is AM1.5G. The sphere is far smaller than the wavelength, and a value for a range is a mean over photon energy.", "r²SCAN puts the filled d bands of Au too high, so any transitions from them begin too low, in a true metal by some tenths of an eV.", "The lowest plasmon is taken as the first energy at which ε₁ rises through zero with an ε₂ under 2, or under 5 if that zero is sharp. The strongest peak of energy loss can lie far higher. Over 8 eV ε₁ often grazes zero, so the plasmon can be many eV wide, and another zero could have counted. Its energy hasn't been tested against measurement."], "structure": {"cell": {"a": 15.098, "b": 3.342, "c": 4.912, "beta": 90.51}, "sites": [["Sc", "4i", 0.0837, 0, 0.2262], ["Hf", "4i", 0.2285, 0, 0.7475], ["Au", "4i", 0.4204, 0, 0.2972]], "relaxed_in": "r²SCAN", "starting_structure": "a calculated one from the Alexandria database"}, "values": {"unscreened_plasma_energy_of_free_electrons_eV": 3.25, "least_unscreened_plasma_energy_over_polarisations_eV": 2.21, "polarisation_of_plasmon_and_onset": "in the direction in which the crystal conducts best", "lowest_plasmon_eV": 13.39, "interband_onset_eV": null, "reflectance_percent": {"450 nm": 49, "550 nm": 51, "633 nm": 54, "650 nm": 54}, "permittivity_at_633_nm": {"ε1": -1.5, "ε2": 18}, "interband_ε2": {"0.5 eV": 80, "0.75 eV": 46, "1 eV": 32, "1.25 eV": 26, "1.5 eV": 21, "2 eV": 18, "3 eV": 12, "5 eV": 6.6}, "plasmonic_quality_−ε1/ε2_at_633_nm": 0.08, "colour_CIELAB": {"L*": 77, "a*": 1, "b*": 2, "C*": 3}, "sunlight_absorbed_by_an_opaque_piece_percent": 43, "daylight_through_a_10_nm_film_percent": 28, "width_of_hyperbolic_range_eV": 0.0, "absorption_of_a_small_sphere_in_water_um2_per_um3": {"400 to 700 nm": 18, "700 to 1350 nm": 6.1}, "mean_interband_ε2_from_800_to_2500_nm": 37}, "ground_state": {"method": "r²SCAN", "program": "dft", "energy_above_hull_meV_per_atom": 100, "magnetic_order": "none"}, "notes_on_the_results": {"notes": ["The free electrons' plasma energy is 3.25 eV (3.8 along b, 3.5 nearly perpendicular to the ab plane and 2.2 at 7° from a). The plasmon is given for light polarised in the direction in which the crystal conducts best. That polarisation's ε₁ first rises through zero at 1.53 eV, but with an ε₂ of 15 that is too damped to count as a plasmon. The lowest zero that is sharp, or has little loss, is the plasmon at 13.39 eV.", "Up to 8 eV, the mean ε₂ of the transitions between bands has a local peak of 8.6 at 6.3 eV. For light polarised in the direction in which the crystal conducts best, the ε₂ of the transitions between bands is already over 1 at 0.3 eV, the lowest energy that is looked at, so no onset is given. A clear window, in which it stays under 1 just above the plasmon, is looked for only where the plasmon lies under 5 eV.", "At 633 nm, by axis, ε is −5.8 + 21i at 35° from c, −0.42 + 16i at 35° from a and 1.7 + 19i along b. Depending on the polarisation, the reflectance runs from 51 to 60%, a contrast of 9 points.", "The absorption of a small sphere of it in water has no strong, clear peak between 0.5 and 5 eV, but rises to 55 μm² per μm³ by 5 eV. The sphere's plasmon needs ε₁ near −3.5 and a small ε₂.", "From 1.35 eV to 2.47 eV, ε₁ is negative for one polarisation and positive for another, and that is the widest of several such stretches. But to count as hyperbolic it has to be larger in size than ε₂ in both, and no such range is 0.05 eV wide. Within that stretch it comes nearest at 1.76 eV, where ε is −5.7 + 19i at 12° from a and 3.4 + 17i along b."]}, "run_times": {"this_property": ["r²SCAN single point with independent-particle optics (6 atoms, 480 k-points, 240-point k-mesh for the optics, 114 bands, k·p interpolation between the k-points): 1.7 min on 4 vCPUs (Intel Xeon)."]}}